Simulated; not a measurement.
{"film": "amorphous Ga–Zn oxide (Ga:Zn = 1:5)", "defect": "an oxygen vacancy", "method": "Plane-wave PAW DFT in VASP 6.6.1, with the potentials In_d, Ga_d_GW, Zn, O and H, at 450 eV, in a periodic amorphous cell of about 72 metal atoms, made self-consistent at the one k-point (¼, ¼, ¼). Each run begins with a rough one in PBEsol, which in a charged cell gives a BRMIX warning, as it starts from neutral atoms. Every run is a single point at a structure that r²SCAN relaxed in our DFT code, in a cell that a learned potential had quenched. A defect's structure is a minimum from a search about one site. It needn't be the lowest there, nor its charge the stable one. The cell has one defect for about 100 O, and a uniform background cancels any charge. Its O are matched to the perfect film's by the least movement, which also names any vacant site, and a distance from the defect is from the nearest of that site and its H. r²SCAN and LAK are meta-GGAs, and HSE06 is a screened hybrid. A shift is a core electron's binding energy, as XPS sees it, less its element's mean in the perfect cell. An initial-state shift has no hole, and is that of the depth of r²SCAN's 1s level, for the metals too. A shift with the hole comes from the cost in total energy of taking an electron from one atom's O 1s, In 3d, Ga 2p or Zn 2p shell and out of the cell, while the valence electrons relax, without spin, and the atoms and the other core electrons are held. That cost less the 1s level's depth is set against its mean over eight O, or two atoms of that metal, drawn at random from the perfect cell, and the difference is added to the initial-state shift. A defect's cell is aligned with the perfect one on the levels of the half of the atoms that lie furthest from the defect. The atoms described are any hydroxyl's O, the nearest metal to any H on metal and, where electrons are trapped, the nearby metal or pair of metals whose spheres gain most s electrons in r²SCAN. Beside an H, those must also match the metals that hold the electrons in our DFT code. If that leaves no O or no metal, the most changed one is added, which is that within 4 Å whose 1s level the defect moves most, up or down. In, Ga and Zn count as bonded to O within 2.65, 2.35 and 2.5 Å, and to H within 2.45, 2.2 and 2.25, and H to O within 1.3.", "film's_making": "The film is modelled by 7 cubic, periodic and stoichiometric cells of 150 atoms, with no surface and no hydrogen of their own. A learned potential cooled each from a melt, at 30 K/ps from 1,900 to 700 K, at no pressure. Most compositions were cooled more slowly, but those like this one then tend to crystallise. 1 more of this film's cells was dropped for beginning to crystallise. r²SCAN relaxed the cells to zero pressure, though a cube keeps a shear stress of about 1 GPa, and aged them: it put a vacancy (neutral, and +2) or a proton at each O, or a hydride beside each metal atom, relaxed, undid that and relaxed again, and kept any form that was over 0.04 eV lower with no O–O or metal–metal bond. A wider search can still find lower ones. A sputtered or ALD film isn't made so, and its structure may differ.", "known_errors": "An initial-state shift can have the wrong sign beside a defect: in our first 450 or so defects, r²SCAN's hole added 0.4 to 1.0 eV at a hydroxyl, and took 0.3 to 1.0 eV from a metal with trapped electrons, 0.2 ± 0.1 from a hydride's metal and 0.1 ± 0.2 from an O beside a vacancy. Beside a charged defect that was alone, with no free carriers, the shifts would be roughly 0.2 eV higher for each positive charge and lower for each negative one, which can be 100% of them, and that isn't added. The few drawn atoms leave the zero of the shifts with a hole unsure by about 0.04 eV, or 8% of a shift of 0.5 eV. In five defects' cells, a cutoff of 600 eV or four k-points moved r²SCAN's shifts by at most 0.01 eV, or 2% of their mean size. Between gases, such shifts were within about 5% of those of PySCF with all electrons, though each metal had only two or three gases. No larger cell was tried, and no second code has repeated a film.", "lab_check": "Against hydroxyls' measured O 1s shifts in eight crystalline hydroxides and oxyhydroxides, r²SCAN's were 14% (0.16 eV) off on average, mostly too small, which passes our bar of 25%. LAK's and HSE06's were 12% off. In amorphous InGaZnO₄, ZnGa₂O₄ and ZnAl₂O₄, seven separations of O 1s from a metal's line, less the same in that metal's own oxide, were 92% (0.23 eV) off in r²SCAN, which misses that bar, though the sources themselves scatter by 0.1 to 0.3 eV. The shifts of metal–metal bonds in GaSe and InSe had the right sign and were 33% too small, but are too few for a test. No shift at a vacancy or a hydride was checked.", "series": "XPS shifts: oxygen vacancies in amorphous Ga–Zn oxide (Ga:Zn = 1:5)", "cell": {"name": "cell 2, site 83", "atoms_with_no_defect": "Ga12 Zn60 O78", "side_Å": 12.43, "film's_density_g/cm³": 5.27}, "charge": "0", "metals_about_the_vacant_site_in_the_perfect_film": "GaZn2", "atoms_within_4_Å_of_the_defect_or_described_below,_by_their_numbers_in_this_cell,_xyz_in_Å": "the vacant site: 0.00 0.00 0.00; Ga 3: 0.56 0.28 -1.44; Zn 32: -0.70 -1.51 -0.18; Zn 28: 0.80 -0.06 2.28; O 90: 0.92 2.16 -1.05; Zn 37: 1.60 2.21 0.70; Zn 48: 2.21 -1.74 -0.25; O 73: 2.32 -0.38 -1.65; O 99: 2.09 -1.18 1.61; O 80: 0.70 -2.91 -0.62; O 140: -1.62 2.12 1.58; O 115: -1.33 -2.36 1.63; O 116: -2.27 -1.71 -1.43; O 95: 0.08 0.34 -3.27; O 121: -0.72 0.00 3.37; O 87: 1.81 1.71 2.48; Zn 52: -2.26 -1.10 2.76; Ga 9: -3.27 1.57 0.97; O 92: -3.60 -0.26 1.34", "about_this_form": ["In r²SCAN this form's highest filled level lies 0.3 to 0.7 eV under the conduction edge. "], "atoms": [{"line": "O 1s of atom 99", "is": "the most changed O within 4 Å", "neighbours_(and_how_many_O_each_metal_has)": "Zn at 1.84 Å (3 O), Zn at 1.89 Å (4 O), Zn at 1.94 Å (4 O)", "from_the_defect_Å": 2.89, "in_the_perfect_film": "Zn at 1.87 Å (4 O), Zn at 1.91 Å (4 O), Zn at 1.93 Å (4 O)", "moved_from_there_Å": 0.06, "initial-state_shift_in_r²SCAN_eV": -0.49, "of_which_the_change_from_the_perfect_film_eV": 0.45, "shift_with_the_hole_eV": {"r²SCAN": -0.6, "LAK": -0.62, "HSE06": -0.68}}, {"line": "Ga 2p of atom 3", "is": "a metal with a share of the trapped electrons", "neighbours": "O at 1.89, 1.90 and 1.96 Å; nearest metal Zn at 2.52 Å", "from_the_defect_Å": 1.57, "in_the_perfect_film": "O at 1.83, 1.84, 1.84 and 1.89 Å; nearest metal Zn at 2.96 Å", "moved_from_there_Å": 0.33, "s_electrons_gained_in_r²SCAN": 0.12, "initial-state_shift_in_r²SCAN_eV": -0.23, "of_which_the_change_from_the_perfect_film_eV": -0.02, "shift_with_the_hole_eV": {"r²SCAN": -0.8, "LAK": -0.8, "HSE06": -0.9}}, {"line": "Zn 2p of atom 32", "is": "a metal with a share of the trapped electrons", "neighbours": "O at 2.02, 2.03 and 2.10 Å; nearest metal Ga at 2.52 Å", "from_the_defect_Å": 1.68, "in_the_perfect_film": "O at 1.93, 1.97, 1.99 and 2.04 Å; nearest metal Ga at 2.97 Å", "moved_from_there_Å": 0.28, "s_electrons_gained_in_r²SCAN": 0.05, "initial-state_shift_in_r²SCAN_eV": 0.22, "of_which_the_change_from_the_perfect_film_eV": 0.77, "shift_with_the_hole_eV": {"r²SCAN": -0.43, "LAK": -0.44, "HSE06": -0.57}}], "other_atoms_within_4_Å": {"columns": "the atom (and its neighbours), its distance from the defect in Å, its initial-state shift in r²SCAN, and the change in that from the perfect film, in eV", "rows": ["Zn 28 (3 O, was 4 O) 2.42 0.69 1.08", "O 90 (GaZn3) 2.57 0.54 -0.03", "Zn 37 (3 O) 2.81 1.34 0.09", "Zn 48 (4 O) 2.83 -0.59 0.08", "O 73 (GaZn2) 2.87 -0.57 -0.20", "O 80 (GaZn2) 3.06 -0.68 -0.05", "O 140 (GaZn2) 3.10 -0.29 0.23", "O 115 (Zn4) 3.17 -0.37 0.02", "O 116 (Zn4) 3.18 -0.34 -0.09", "O 95 (Ga2Zn) 3.29 -0.10 -0.30", "O 121 (Zn4) 3.44 0.16 0.31", "O 87 (GaZn3) 3.51 0.75 0.21", "Zn 52 (5 O) 3.73 -0.15 0.10", "Ga 9 (4 O) 3.76 -0.29 0.14", "O 92 (GaZn3) 3.85 0.40 0.01"]}, "initial-state_shifts_in_r²SCAN_of_the_cell's_77_O": {"mean_change_from_the_perfect_film_of_the_11_within_4_Å_eV": 0.05, "greatest_eV": {"here": 0.75, "at_the_same_sites_in_the_perfect_film": 0.72}, "number_over_+0.8_eV": {"here": 0, "at_the_same_sites_in_the_perfect_film": 0}}, "mean_seconds_for_one_hole_on_16_vCPUs,_with_the_last_two_starting_from_r²SCAN's_orbitals": {"the start in PBEsol": 258, "r²SCAN": 309, "LAK": 387, "HSE06": 2889}, "run_times": ["r²SCAN ground state, with core levels and field gradients, in VASP, 2 runs (149 to 150 atoms): 541 to 564 s each on 16 vCPUs (AMD EPYC).", "single points with a core hole in r²SCAN, then LAK, then HSE06, in VASP, 3 runs (149 atoms): 3,762 to 3,888 s each on 16 vCPUs (AMD EPYC).", "LAK ground state, with core levels and field gradients, in VASP (149 atoms): 404 s on 16 vCPUs (Intel Xeon).", "HSE06 ground state, with core levels and field gradients, in VASP (149 atoms): 3,429 s on 16 vCPUs (AMD EPYC)."]}